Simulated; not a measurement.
{"formula": "C19H14O2", "space_group": "P-1", "property": "effective masses", "method": {"name": "r²SCAN+rVV10 without spin–orbit coupling or phonons, as the bare bands' conductivity masses, averaged over each edge's carriers at 300 K", "program": "The DFT code and BoltzTraP2 26.3.1"}, "notes": ["A carrier's mass is the harmonic mean over directions.", "The distance to the next band is the least at one k-point, among the states within 0.1 eV of the edge.", "A density-of-states mass gives the effective density of states at 300 K, and can lie under the conductivity mass where a band isn't parabolic.", "Coordinates of k are in the reciprocal axes of the conventional cell.", "The remaining notes are on the crystal's structure and ground state.", "In a crystal of molecules, the gap in r²SCAN+rVV10 was typically 35 to 45% narrower than by G₀W₀ in our tests."], "caution": "Some of these results are doubtful; see the notes after them.", "structure": {"cell": {"a": 8.564, "b": 8.692, "c": 10.087, "alpha": 82.07, "beta": 72.11, "gamma": 66.39}, "sites": [["C", "2i", 0.023, 0.2528, 0.2929], ["C", "2i", 0.0551, 0.3825, 0.3303], ["C", "2i", 0.0683, 0.1446, 0.7804], ["C", "2i", 0.1093, 0.1462, 0.6361], ["C", "2i", 0.1612, 0.1229, 0.2109], ["C", "2i", 0.1769, 0.0176, 0.85], ["C", "2i", 0.2268, 0.3807, 0.2867], ["C", "2i", 0.2605, 0.0206, 0.5606], ["C", "2i", 0.291, 0.3978, 0.8361], ["C", "2i", 0.2979, 0.5428, 0.872], ["C", "2i", 0.3269, 0.8906, 0.7749], ["C", "2i", 0.3299, 0.1256, 0.1655], ["C", "2i", 0.3683, 0.8932, 0.6297], ["C", "2i", 0.3659, 0.2545, 0.2021], ["C", "2i", 0.4063, 0.5309, 0.2774], ["C", "2i", 0.4121, 0.6758, 0.3165], ["C", "2i", 0.4358, 0.2896, 0.7394], ["C", "2i", 0.4475, 0.7478, 0.8475], ["C", "2i", 0.4483, 0.5822, 0.8148], ["H", "2i", 0.0509, 0.7589, 0.1606], ["H", "2i", 0.0503, 0.5151, 0.6063], ["H", "2i", 0.024, 0.2441, 0.5825], ["H", "2i", 0.1098, 0.7477, 0.6721], ["H", "2i", 0.138, 0.0193, 0.1839], ["H", "2i", 0.1455, 0.0168, 0.9623], ["H", "2i", 0.1731, 0.3695, 0.8814], ["H", "2i", 0.1846, 0.6303, 0.9441], ["H", "2i", 0.2933, 0.0232, 0.4478], ["H", "2i", 0.2957, 0.7601, 0.3886], ["H", "2i", 0.4377, 0.0246, 0.1023], ["H", "2i", 0.43, 0.1771, 0.7098], ["H", "2i", 0.4599, 0.6982, 0.0391], ["H", "2i", 0.4857, 0.7953, 0.5703], ["O", "2i", 0.2496, 0.5086, 0.3345], ["O", "2i", 0.3757, 0.779, 0.9934]], "relaxed_in": "r²SCAN+rVV10", "starting_structure": "a measured one from the Crystallography Open Database"}, "values": {"electron_mass_mₑ": 2.1, "electron_masses_by_direction_mₑ": {"at 8° from a": 1.2, "at 8° from the normal to the ac plane": 2.2, "at 2° from the normal to the ab plane": 7.2}, "electron_density_of_states_mass_mₑ": 2.2, "effective_density_of_conduction_states_at_300_K_per_cm3": 8.1e+19, "conduction_bottom_at": "zone-boundary point k = (0, 0, 0.5)", "distance_to_the_next_conduction_band_eV": 0.18, "hole_mass_mₑ": 11, "hole_masses_by_direction_mₑ": {"at 6° from [110]": 6.6, "at 8° from [1−10]": 15, "at 10° from the normal to the ab plane": 18}, "hole_density_of_states_mass_mₑ": 9.5, "effective_density_of_valence_states_at_300_K_per_cm3": 7.3e+20, "valence_top_at": "near k = (0.34, 0.33, −0.32)", "distance_to_the_next_valence_band_eV": 0.0}, "ground_state": {"method": "r²SCAN+rVV10", "program": "dft", "energy_above_hull_meV_per_atom": 195, "magnetic_order": "none"}, "notes_on_the_results": {"notes": ["The remaining notes are on the crystal's structure and ground state.", "Its volume ends 7% smaller than in the measured structure from which it began. The calculation leaves out thermal and zero-point expansion."], "on_the_method": {"known_error": "We have no test on crystals of molecules or on bands as narrow as its holes', whose masses depend strongly on the functional, and whose real carriers often hop as small polarons."}}, "run_times": {"this_property": ["r²SCAN+rVV10 single point with band energies, 6 runs (70 atoms, 18 k-points): from 6 s (bands at 1 k-point) to 66 s (bands at 320 k-points) on 16 vCPUs, summing to 3.6 min.", "BoltzTraP2, band interpolation and Boltzmann transport (70 atoms, 6 bands, 515 irreducible k-points): 9 s on 4 vCPUs (AMD EPYC).", "Together these used 58 vCPU-minutes."]}}